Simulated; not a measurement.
{"formula": "Pd4AuHgAs", "space_group": "P4/mmm", "property": "plasma frequency and Fermi velocity", "method": {"name": "r²SCAN", "program": "The DFT code and BoltzTraP2 26.3.1", "known_error": "In our tests on 28 metals, its plasma frequencies missed the measured ones by 13% in the median and were mostly too high, most of all in the magnets Fe and FeSn, at 1.7 and 2.6 times the measured."}, "notes": ["BoltzTraP2 interpolated the bands from 2754 irreducible k-points. The sums over the Fermi surface are at 300 K, without spin–orbit coupling. The plasma frequency is Drude's, unscreened. All electrons are taken to have one mean free path λ, which isn't calculated. Correlations that make electrons heavier are left out."], "values": {"plasma_frequency_eV": 4.16, "rms_fermi_velocity_1e5_m_per_s": 7.17, "resistivity_times_mean_free_path_1e-16_ohm_m2": 21.6, "lowest_plasma_frequency_eV": 3.98, "highest_plasma_frequency_eV": 4.51, "resistivity_times_mean_free_path_along_best_axis_1e-16_ohm_m2": 17.0, "resistivity_times_mean_free_path_along_worst_axis_1e-16_ohm_m2": 25.0}, "structure": {"cell": {"a": 4.064, "c": 7.084}, "sites": [["Pd", "4i", 0, 0.5, 0.2936], ["Au", "1a", 0, 0, 0], ["Hg", "1c", 0.5, 0.5, 0], ["As", "1b", 0, 0, 0.5]], "relaxed_in": "r²SCAN", "starting_structure": "a calculated one, made by putting other elements into a structure from the Materials Project or the Crystallography Open Database and relaxing it with the learned potential PET-OMat"}, "ground_state": {"method": "r²SCAN", "program": "dft", "energy_above_hull_meV_per_atom": 0, "magnetic_order": "none"}, "notes_on_the_results": {"notes": ["The plasma frequency is 3.98 eV in the ab plane and 4.51 along c, with a root mean square of 4.16. On their own k-mesh, these sums have 0.22 states per eV and atom at the Fermi level.", "The resistivity times λ is 25.0 × 10⁻¹⁶ Ω m² in the ab plane and 17.0 along c, with a harmonic mean of 21.6."]}, "run_times": {"this_property": ["r²SCAN single point with band energies, 2 runs (7 atoms, 384 k-points): 18 s (bands at 75 k-points) and 20 s (bands at 175 k-points) on 4 vCPUs (Intel Xeon).", "r²SCAN single point with band energies, 8 runs (7 atoms, 384 k-points): from 10 s (bands at 405 k-points) to 21 s (bands at 1,377 k-points) on 16 vCPUs (Intel Xeon), summing to 1.8 min.", "BoltzTraP2, band interpolation and Boltzmann transport, 5 runs (7 atoms, 4 bands): from 9 s (175 irreducible k-points) to 69 s (2,754 irreducible k-points) on 4 vCPUs (AMD EPYC), summing to 2.2 min.", "Together these used 41 vCPU-minutes."]}}